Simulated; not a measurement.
{"property": "formation energy and charge levels of a defect in a 2D semiconductor or insulator", "host": "monolayer WSe₂ (2H) under 4% biaxial tension", "formula": "WSe2", "defect": "Br on a site of Se", "symbol": "Br_Se", "series": ["Atoms on a site of Se, in monolayer WSe₂ under 4% biaxial tension, with what is put in changing", "Br_Se in monolayer WSe₂, with the biaxial strain changing"], "method": "Plane-wave PAW DFT in our DFT code, on a free-standing monolayer that repeats only in its plane, with no symmetry and no vibrations. r²SCAN+rVV10 made 56 rough relaxations in a cell of 48 sites at one k-point, from different sites, remade bonds, random moves and net spins, and from the lowest neutral shapes among 120 relaxations in a learned potential. The search had no starts from the learned potential PET-MAD. In 3,051 other cases its starts gave a neutral form over 0.1 eV (4% of a typical gap) below the other first starts' in 1.0%, and such a form of another defect in 2.4%. That test covered only neutral states. r²SCAN+rVV10 relaxed the lowest few at each charge in the main cell of 108 sites at Γ, and HSE06, which has no dispersion here, relaxed the lowest few of those, and each charge's shape at the next. r²SCAN+rVV10 also tried HSE06's lowest. rev-vdW-DF2 relaxed only r²SCAN+rVV10's lowest, or failing that HSE06's. Each of these three functionals has its own lattice, which is strained and held. Forces were brought under 0.025 eV/Å. The charges from −2 to +2 were tried. The screened hybrid is a single point on HSE06's structure. It is r²SCAN with a share of exact exchange that follows the sheet's calculated screening, from 6% at short range to 100% at long range. Spin–orbit coupling is only in the values that name it, which are single points with any moment along the normal. Each listed charge's lowest state in the main cell was tested by our DFT code's search for lower electronic states. A charged cell is corrected to a lone defect by our own form of the dielectric-slab correction (after Komsa and others, Phys. Rev. X 4, 031044), with r²SCAN+rVV10's static polarisabilities and the far atoms' potentials.", "lab_check_and_known_error": "This kind missed its lab check for levels, sites and ionisation energies, and passed it for the type of doping. The levels were measured by tunnelling in Mo and W dichalcogenides on substrates, while these sheets are free, and are themselves uncertain by 0.1 to 0.35 eV. With spin–orbit shifts added, HSE06's one-electron levels missed 21 measured depths by 0.30 eV on average (14% of the gap, against a mark of 10%), mostly by being shallower, and ordered 87% of clearly different pairs rightly. Its charge transition levels missed 12 by 0.29 eV (15%), the screened hybrid's by 0.27 (14%), and both ordered only 55% rightly. HSE06 had the measured type of doping in 24 of 26 cases, and the site, shape or spin in 10 of 14, some of them measured on thicker crystals, and two hosts' ionisation energies missed by 3% on average. Before doubtful measurements were set aside those were 25 of 29, 10 of 15 and, for three hosts, 6%. No formation energy was checked against a measurement. In r²SCAN+rVV10, and mostly in Mo and W dichalcogenides, a cell about twice as large moved formation energies and levels by 0.02 eV on average (under 1% of the mean energy or gap), though a shallow carrier's can move by 0.2. In that functional VASP repeated 49 formation energies to 0.02 eV on average (0.7% of their mean size), and 99 levels to under 0.01 eV (0.3% of the gap). In 59 cases from across this kind, a search with three times the starts found an HSE06 state that was over 0.1 eV lower (4% of a typical gap) at 10 of 195 charges, by up to 0.85 eV, though at none in a Mo or W dichalcogenide.", "definitions": "A defect counts as named while its guests stay near their sites and no other atom leaves its own by most of a bond. Other defects of the same atoms, such as swaps, weren't searched in full. Charge transition levels are thermodynamic, between the lowest shapes and spins found at each charge, and include the weakly screened energy of charging a sheet in vacuum. Of the band gaps, only the screened hybrid's and G₀W₀'s have that energy too, so a level just beyond another method's edge (a negative depth) can be inside a free sheet's gap. The screened hybrid's depths can be a few tenths of an eV too large, as its gap is mostly wider than G₀W₀'s and lacks spin–orbit coupling. A substrate or a dielectric would narrow the gap, and make donors and acceptors shallower. A carrier spreads over the cell if its mean weight on the outer half of the atoms is over 60% of that on all. A charge that is only such a carrier isn't counted, and a method that doesn't hold a charge has no value for its levels. A defect that is positive at mid-gap acts as a donor, and one that is negative as an acceptor, while a neutral one may still be a deep trap. There two charges are given where a level lies within 0.1 eV, and a neutral defect's spread carrier counts as given up. The screening length is 2π times the in-plane polarisability. One-electron levels are Kohn–Sham eigenvalues above that method's valence band, aligned by the far atoms with no charge correction. They're among the ten bands on either side of the last filled one, less those that spread over the cell. Without spin or spin–orbit coupling each holds two electrons. HSE06's solid reservoirs have r²SCAN+rVV10's cells, which are scaled to its own minimum unless they hold layers, chains or molecules. In a limit that is rich in one of the host's elements, the monolayer sets the other's, and no further compound is considered. A method in which the monolayer is unstable against its elements has no such limits. Heights count from the bent sheet, and nearest atoms are in Å from the defect's middle, with z along the normal. Moments are Hirshfeld's. A small v is a vacancy.", "notes": ["At the charge +2, r²SCAN+rVV10 didn't hold a further hole at the defect.", "At the charge -1, r²SCAN+rVV10 didn't hold a further electron at the defect.", "At the charge -2, r²SCAN+rVV10 didn't hold a further electron at the defect."], "host_values": {"lattice_constants_Å": {"HSE06": [3.419], "r²SCAN+rVV10": [3.431], "rev-vdW-DF2": [3.437]}, "bonds_in_HSE06_Å": {"W–Se": [2.55]}, "band_gap_eV": {"HSE06": 1.49, "screened hybrid": 1.95, "r²SCAN+rVV10": 1.12, "rev-vdW-DF2": 1.09, "r²SCAN+rVV10 with spin–orbit coupling": 0.96}, "valence_band_from_the_vacuum_eV": {"HSE06": -5.59, "screened hybrid": -5.85, "r²SCAN+rVV10": -5.4, "rev-vdW-DF2": -5.42, "r²SCAN+rVV10 with spin–orbit coupling": -5.26}, "static_screening_length_in_r²SCAN+rVV10_Å": 47.7, "formation_energy_eV_per_formula_unit": {"HSE06": -1.8, "r²SCAN+rVV10": -1.48, "rev-vdW-DF2": -1.35}}, "formation_energy_when_neutral_eV": {"caution": "Some of these results are doubtful; see the notes after them.", "from solid Br (Cmce) and solid Se (P3_121)": {"HSE06": 1.63, "r²SCAN+rVV10": 1.46, "rev-vdW-DF2": 1.45}, "on the two limits": "They are lower bounds, since a guest's own compounds with the host's elements may form first, which can raise them by several eV.", "W-rich, with Br from solid Br (Cmce)": {"HSE06": 0.73, "r²SCAN+rVV10": 0.72, "rev-vdW-DF2": 0.78}, "Se-rich, with Br from solid Br (Cmce)": {"HSE06": 1.63, "r²SCAN+rVV10": 1.46, "rev-vdW-DF2": 1.45}, "notes_on_the_results": {"caution": ["A carrier spreads over the cell, so this value depends on the cell's size. In r²SCAN+rVV10 it moves by +0.23 eV from Γ to the zone's boundary."]}}, "charge_with_the_Fermi_level_at_mid_gap": {"HSE06": "+1", "screened hybrid": "+1", "r²SCAN+rVV10": "+1", "rev-vdW-DF2": "+1"}, "charges_stable_within_the_gap": {"HSE06": [1, 0], "screened hybrid": [1, 0]}, "charge_transition_levels": [{"transition": "(+1/0)", "caution": "Some of these results are doubtful; see the notes after them.", "from_the_vacuum_eV": {"HSE06": -4.57, "screened hybrid": -4.6, "r²SCAN+rVV10": -4.69, "rev-vdW-DF2": -4.7, "r²SCAN+rVV10 with spin–orbit coupling": -4.69}, "above_the_valence_band_eV": {"HSE06": 1.03, "screened hybrid": 1.25, "r²SCAN+rVV10": 0.72, "rev-vdW-DF2": 0.72, "r²SCAN+rVV10 with spin–orbit coupling": 0.57}, "below_the_conduction_band_eV": {"HSE06": 0.46, "screened hybrid": 0.71, "r²SCAN+rVV10": 0.4, "rev-vdW-DF2": 0.37, "r²SCAN+rVV10 with spin–orbit coupling": 0.39}, "notes_on_the_results": {"caution": ["A carrier spreads over the cell, so this is a shallow, band-like level whose depth is mostly set by the cell's size, above all in the screened hybrid. In r²SCAN+rVV10 it moves by +0.23 eV from Γ to the zone's boundary."]}}], "agreement_of_the_methods": "HSE06, r²SCAN+rVV10 and rev-vdW-DF2 agree on the sign of the formation energy from the elements, and span 0.18 eV, or 11% of the largest. HSE06, screened hybrid, r²SCAN+rVV10 and rev-vdW-DF2 agree on its charge at mid-gap. From the vacuum, the 4 functionals' (+1/0) levels span 0.13 eV, or 9% of HSE06's gap.", "states": [{"charge": 1, "method": "HSE06", "net_spin_μB": 0, "structure": "One Br lies 0.06 Å outwards from a site of Se, with 3 W at 2.61 Å.", "Bader_charges_e": ["Br -0.45"], "one_electron_levels_in_the_gap_eV": {"HSE06": [], "r²SCAN+rVV10 with spin–orbit coupling": []}, "charge_correction_eV": 0.7, "nearest_atoms": ["Br 0.00 0.00 1.70", "W 0.00 -2.01 0.02", "W -1.74 1.00 0.02", "W 1.74 1.01 0.02", "Se 0.00 0.00 -1.55", "Se -1.72 2.98 1.63", "Se 1.72 -2.98 1.64", "Se 3.44 0.00 1.63", "Se -3.44 0.00 1.63", "Se -1.72 -2.98 1.63", "Se 1.72 2.98 1.63"]}, {"charge": 0, "method": "HSE06", "net_spin_μB": 1, "structure": "One Br lies on a site of Se, with 3 W at 2.62 Å.", "largest_moments_μB": ["W 0.16", "W 0.16", "W -0.08", "W 0.08", "W 0.08", "W 0.07", "W 0.07"], "Bader_charges_e": ["Br -0.46"], "electrons_spread_over_the_cell": 1, "one_electron_levels_in_the_gap_eV": {"HSE06": [], "r²SCAN+rVV10 with spin–orbit coupling": []}, "nearest_atoms": ["Br 0.00 0.00 1.68", "W 0.00 -2.02 0.02", "W -1.75 1.01 0.02", "W 1.75 1.01 0.02", "Se 0.00 0.00 -1.54", "Se 3.44 0.00 1.63", "Se 1.72 2.98 1.63", "Se -1.73 2.98 1.63", "Se 1.72 -2.99 1.63", "Se -3.45 0.00 1.63", "Se -1.73 -2.99 1.63"]}], "run_times": ["r²SCAN+rVV10 single point in our DFT code (48 atoms): 34 s on 4 vCPUs (Intel Xeon).", "r²SCAN+rVV10 rough relaxations of the search, up to eight in turn, in our DFT code, 15 runs (48 atoms): 39 to 2,313 s each on 4 vCPUs (AMD EPYC 9755).", "relaxations with a learned potential, and not DFT (48 atoms): 4 s on one shared H100.", "r²SCAN+rVV10 single point in our DFT code, 4 runs (108 atoms): 76 to 180 s each on 16 vCPUs (Intel Xeon, Intel Xeon 6975P-C, Intel Xeon Platinum 8375C).", "r²SCAN+rVV10 relaxation in our DFT code, 9 runs (108 atoms): 103 to 790 s each on 16 vCPUs (AMD EPYC 9755, Intel Xeon 6975P-C, Intel Xeon Platinum 8488C).", "HSE06 single point in our DFT code (108 atoms): 291 s on 16 vCPUs (AMD EPYC 9755).", "HSE06 relaxation in our DFT code, 2 runs (108 atoms): 21 to 25 s each on one H100.", "HSE06 search for a lower electronic state in our DFT code, 2 runs (108 atoms): 54 to 86 s each on one H100.", "r²SCAN+rVV10 search for a lower electronic state in our DFT code, 2 runs (108 atoms): 690 to 886 s each on 16 vCPUs (AMD EPYC 9755).", "screened hybrid single point in our DFT code (108 atoms): 25 s on one H100.", "screened hybrid single point with a search for a lower electronic state in our DFT code, 2 runs (108 atoms): 46 to 186 s each on one H100.", "rev-vdW-DF2 single point in our DFT code (108 atoms): 64 s on 16 vCPUs (Intel Xeon).", "rev-vdW-DF2 relaxation with a search for a lower electronic state in our DFT code, 2 runs (108 atoms): 112 to 405 s each on 16 vCPUs (AMD EPYC 9755).", "r²SCAN+rVV10 spin–orbit single point in our DFT code (108 atoms): 15 s on one H100.", "r²SCAN+rVV10 spin–orbit single point with a search for a lower electronic state in our DFT code, 2 runs (108 atoms): 24 to 75 s each on one H100."]}